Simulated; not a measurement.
{"formula": "Tl2CeP2S7", "space_group": "P2_1/c", "property": "relaxed structure and ground state", "method": {"name": "vdW-DF-cx", "program": "VASP 6.6.1", "in_general": "The crystal is relaxed with density functional theory in VASP, a plane-wave PAW code, using vdW-DF-cx, a nonlocal van der Waals functional, with spin. DFT starts from a learned potential's guess (PET-MAD or PET-OMat) where that lies near the starting structure, and from the starting structure too where the guess goes far. A few collinear magnetic orders are tried wherever a moment survives, and the relaxation keeps the starting symmetry unless such an order lowers it. All this is at 0 K, for perfectly ordered crystals, without zero-point energy, spin–orbit coupling or a Hubbard U. VASP gives the energies, forces and stresses, and our own optimiser moves the atoms and the cell, with the stress corrected for the finite cutoff.", "caveats": ["Spin–orbit coupling, which is left out, may narrow or close this gap. In our tests on 202 insulators with thallium, pooled over methods from PBE and r²SCAN to hybrids and G₀W₀, it took 0.15 eV off the gap in the median, and up to 1.0.", "A partly filled f shell can have several states, which VASP didn't search, so this one may not be the lowest. We haven't tested this functional against measurements on such crystals.", "The ground state's runs didn't search the filling of the open d or f shell, so a state of lower energy, perhaps with a gap, may have been missed."]}, "notes": ["Ce's 4f electrons are in the valence. Functionals often place such levels poorly, and we haven't tested vdW-DF-cx on them.", "A partly filled f shell can have several states, which VASP didn't search, so this one may not be the lowest. We haven't tested this functional against measurements on such crystals."], "caution": "Some of these results are doubtful; see the notes after them.", "structure": {"cell": {"a": 9.093, "b": 6.675, "c": 20.34, "beta": 107.64}, "sites": [["Tl", "4e", 0.1765, 0.0143, 0.3137], ["Tl", "4e", 0.2473, 0.5135, 0.4929], ["Ce", "4e", 0.3374, 0.0265, 0.6512], ["P", "4e", 0.0364, 0.0068, 0.4532], ["P", "4e", 0.43, 0.5119, 0.3335], ["S", "4e", 0.0481, 0.2471, 0.6013], ["S", "4e", 0.0715, 0.7506, 0.1006], ["S", "4e", 0.2132, 0.0012, 0.7647], ["S", "4e", 0.2689, 0.0225, 0.4914], ["S", "4e", 0.4095, 0.0632, 0.2188], ["S", "4e", 0.4468, 0.7483, 0.3997], ["S", "4e", 0.4752, 0.2404, 0.894]], "relaxed_in": "vdW-DF-cx", "starting_structure": "a measured one from the Crystallography Open Database", "before_relaxation": {"space_group": "P2_1/c", "cell": {"a": 9.27, "b": 6.675, "c": 20.486, "beta": 108.41}, "sites": [["Tl", "4e", 0.1752, 0.008, 0.313], ["Tl", "4e", 0.2458, 0.5123, 0.4899], ["Ce", "4e", 0.3383, 0.0226, 0.6518], ["P", "4e", 0.0329, 0.0063, 0.4533], ["P", "4e", 0.4324, 0.5118, 0.3349], ["S", "4e", 0.0519, 0.2447, 0.6005], ["S", "4e", 0.0733, 0.7485, 0.0998], ["S", "4e", 0.2194, 0.0004, 0.7659], ["S", "4e", 0.2609, 0.0204, 0.4885], ["S", "4e", 0.4106, 0.0529, 0.2159], ["S", "4e", 0.4497, 0.7477, 0.3991], ["S", "4e", 0.4736, 0.238, 0.8943]]}}, "values": {"volume_Å3_per_atom": 24.51, "density_g_per_cm3": 4.72, "formation_energy_eV_per_atom": -0.753, "band_gap_eV": 0.09, "least_direct_gap_eV": 0.12, "magnetic_order": "ferromagnetic", "net_spin_moment_μB_per_formula_unit": 1.0, "largest_atomic_spin_moment_μB": 0.94}, "measured": ["Measured at 175 K: a = 9.270 Å, b = 6.675 Å, c = 20.486 Å and β = 108.41° (McGuire et al., Chemistry of Materials, 2005; COD 4000520). The relaxed volume is 2.2% smaller. In the measured cell, the relaxed fractional coordinates put every atom within 0.10 Å of its measured place."], "notes_on_the_results": {"notes": ["Relaxed Tl₂CeP₂S₇: space group P2_1/c, 48 atoms in the primitive cell, 24.51 Å³ per atom, 4.72 g/cm³", "Neighbours: Tl1 has 9 S at 3.11 to 3.63 Å. Tl2 has 10 S at 3.21 to 3.71 Å [1 more S at 4.41 Å]. Ce has 8 S at 2.87 to 3.12 Å. P1 has 3 S (1 at 2.02 and 2 at 2.04 Å) and 1 P at 2.20 Å. P2 has 4 S (1 at 2.04, 2 at 2.05 and 1 at 2.08 Å). S1, S2, S3, S4 and S6 have 1 P at 2.02 to 2.05 Å, 1 Ce at 2.87 to 3.12 Å and 3 Tl at 3.11 to 3.71 Å. S5 has 1 P at 2.08 Å, 2 Ce at 2.99 and 3.05 Å and 1 Tl at 3.29 Å. S7 has 1 P at 2.05 Å, 1 Ce at 2.89 Å and 3 Tl (1 at 3.17, 1 at 3.23 and 1 at 3.71 Å). The shortest Ce–P distance is 3.43 Å and Tl–P 3.44 Å.", "Formation energy: −0.753 eV per atom, from hcp Tl (space group P6_3/mmc), fcc Ce (space group Fm-3m), black P (space group Cmce; measured enthalpies usually start from red P or else from white P, which lies higher) and orthorhombic S₈ (space group Fddd).", "Magnetism: undecided, since a doubled cell would be over our limit of 80 atoms, and so no order that alternates from cell to cell was tried. The results here are for the lowest order that was found without doubling the cell, which is ferromagnetic, with a net moment of 1.00 μB per formula unit (μ₀M = 0.040 T). There too, the lowest states are too close to rank with confidence. The moments within atomic spheres, whose radii are about 0.4 of each atom's shortest bond and so grow with it, are Ce 0.94 μB.", "This is the lowest state found from five collinear starts. On the structure relaxed from parallel spins, rougher runs with fewer k-points give the states these energies in meV per Ce, by the share of Ce–Ce pairs that are opposed: parallel, 0; none at 5.35 Å and all at 7.23 Å, +0.2; all at 5.35 Å and none at 7.23 Å, +1.0; all at 5.35 Å and all at 7.23 Å, +1.1. With each relaxed and with the full k-points, the best other state lies 0.2 meV per Ce higher. The list leaves out the state without moments, which lies at +214.", "Band gap (vdW-DF-cx): 0.09 eV, indirect, from a point near k = (0, 0.33, 0) to the zone-boundary point k = (0.5, 0, 0). Both edges belong to the majority spin. The least direct gap within one spin is 0.12 eV, at the zone-boundary point k = (0.5, 0, 0). Spin–orbit coupling, which is left out, may narrow or close this gap. In our tests on 202 insulators with thallium, pooled over methods from PBE and r²SCAN to hybrids and G₀W₀, it took 0.15 eV off the gap in the median, and up to 1.0. Here k is in the reciprocal axes of the conventional cell."]}, "run_times": {"this_calculation": ["The learned potential PET-MAD, first guess at the structure, which DFT may not use (48 atoms): 18 s on 4 vCPUs (AMD EPYC).", "VASP, vdW-DF-cx single point, 6 runs (48 atoms, light settings): from 6.5 min (24 k-points) to 19 min (24 k-points, spin-polarised) on 32 vCPUs, summing to 84 min.", "The learned potential PET-OMat, finite-difference Hessian to precondition DFT's relaxation, 4 runs (48 atoms): 16 to 23 s each on 4 vCPUs (AMD EPYC), summing to 81 s.", "VASP, vdW-DF-cx relaxation, 4 runs (48 atoms, spin-polarised): from 67 min (24 k-points, 3 steps) to 2.9 h (24 k-points, 6 steps) on 32 vCPUs (AMD EPYC), summing to 8.7 h.", "VASP, vdW-DF-cx single point with band energies (48 atoms, 50 k-points, bands at 83 k-points, spin-polarised): 2.3 h on 32 vCPUs (AMD EPYC).", "Together these used 397 vCPU-hours."]}}